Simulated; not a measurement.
{"formula": "MgZnSi2P4", "space_group": "I-4", "property": "second-order optical susceptibility", "method": {"name": "r²SCAN perturbation theory to third order, for the electrons at low frequency with the ions held", "program": "The DFT code, with our own scripts for the figures over directions", "known_error": "In our tests on 17 crystals with gaps over 1.5 eV in r²SCAN, a main entry was typically 15% from the one measured with infrared light and at worst 3 times it, in NaNO₂, and small entries were far rougher."}, "notes": ["The response has local fields but no excitons, and keeps r²SCAN's own gap, which is about 1.6 eV on its k-mesh, though a mesh can miss the band edges.", "d is half of χ⁽²⁾, in Voigt's notation with x, y and z along a, b and c. Symmetry, and Kleinman's at low frequency, gives the entries that aren't listed, and all change sign in the inverted crystal.", "A powder's d is Kurtz and Perry's root mean square over orientations, which ignores phase matching. The largest d is a size, without its sign.", "Miller's ratio is the powder's d over the cube of the mean linear susceptibility.", "The remaining notes are on the crystal's structure and ground state.", "The gap in r²SCAN is typically 20 to 30% too narrow, by our tests."], "structure": {"cell": {"a": 5.525, "c": 10.435}, "sites": [["Mg", "2a", 0, 0, 0], ["Zn", "2c", 0, 0.5, 0.25], ["Si", "2b", 0, 0, 0.5], ["Si", "2d", 0, 0.5, 0.75], ["P", "8g", 0.2201, 0.2413, 0.6289]], "relaxed_in": "r²SCAN", "starting_structure": "a calculated one from the Open Quantum Materials Database"}, "values": {"powder_d_pm_per_V": 41.0, "largest_d_with_pump_and_harmonic_polarised_alike_pm_per_V": 56.1, "light_polarised_for_that_d": "at θ = 55° from z and φ = 43° from x", "d_pm_per_V": {"d14": 48.5, "d31": 3.03}, "refractive_indices_for_light_polarised": {"across c": 2.931, "along c": 2.949}, "miller_ratio_pm_per_V": 0.093}, "ground_state": {"method": "r²SCAN", "program": "dft", "energy_above_hull_meV_per_atom": 16, "magnetic_order": "none"}, "run_times": {"this_property": ["r²SCAN DFPT Raman tensors and χ⁽²⁾ with their ground state (8 atoms, 4×4×4 k-mesh, 8×8×8 k-mesh for the density and further k-points of its own for the field's response): 3.2 min on 16 vCPUs (AMD EPYC)."]}}